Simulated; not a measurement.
{"material": "amorphous SiO₂/largely crystalline HfO₂ with an oxide layer of 75% Be and 25% Li", "family": "dipole layers between amorphous silica and largely crystalline hafnia", "design": {"dopant": "Li", "codopant": "Be", "share": 75}, "added_cations_1e14_per_cm2": {"Be": 5.44, "Li": 1.81}, "method": "Learned potentials made this structure. NEP89 quenched the two films, and PET-MAD relaxed them, and then, with every mass set to 25 u, melted the middle of the stack at 5000 K, held it at 3200 K for 4.5 ps, cooled it to 1400 K in 9 ps and then to 100 K, and relaxed it. r²SCAN at 500 eV (PAW, Γ point, dipole correction) then relaxed it for up to 12 steps, towards 0.12 eV/Å. Atoms tagged 0 stayed where the potentials put them, and those tagged 2 moved as one body. The undoped stacks' and crystalline oxides' values were calculated beforehand in the DFT code, with the same PAW files. A threshold shift is the vacuum step of a blank, which is the same stack with a layer of HfO₂, less this stack's.", "check_against_measurements": "This method missed its check: for six elements, differences between mean shifts were 0.32 V off, where 0.25 was allowed and predicting no change gives 0.44. That supports a large change's direction, and not its size. The other quantities are unchecked. No measured shift was compared for Be. No measured shift was compared for Li.", "limits": "There is no silicon channel, gate metal or fixed charge, and the layer was put at the interface by hand. The potentials have no explicit long-range electrostatics. PET-MAD's energies favour large dipoles more than r²SCAN's do, so it probably exaggerates differences between layers. The slab's free faces can set its gap. The melt's height is fixed by an assumed volume for each oxide, which the added thickness mostly repeats.", "note": "This is one small glass. Its step scatters from glass to glass by 0.6 to 1.2 V, depending on the layer, so only the mean of many is a prediction. A state's shares are as the DFT code divides it among the atoms, and another division would give other shares.", "zero_of_the_shifts": "The blank only adds HfO₂ to HfO₂, which should shift nothing, yet its vacuum step lies 0.26 ± 0.05 V from that of the stack with no layer, for an unknown cause. So the zero of these shifts is unsure by about that much, and those from the blank were mostly more negative than the measured ones. This layer's mean shift is negative from the blank and positive from the stack with no layer, so the calculation doesn't show which way it moves a threshold.", "threshold_shift_of_all_cells_V": {"mean": -0.21, "standard_error": 0.079, "cells": 128, "mean_from_the_stack_with_no_layer": 0.055}, "r2SCAN": {"vacuum_step_hafnia_less_silica_eV": -0.596, "slab_gap_eV": 4.165, "highest_filled_state_shares": {"O": 0.95, "Si": 0.0, "Hf": 0.04, "Be": 0.0, "Li": 0.01}, "lowest_empty_state_shares": {"O": 0.43, "Si": 0.0, "Hf": 0.57, "Be": 0.0, "Li": 0.0}, "threshold_shift_V": -0.495, "largest_force_left_eV_per_angstrom": 0.095, "dopants": {"Be": {"effective_coordination_number": 3.07, "oxygen_bond_angstrom": 1.579, "share_of_its_oxygens_on_Si": 0.27, "share_of_its_oxygens_on_Hf": 0.73}, "Li": {"effective_coordination_number": 3.46, "oxygen_bond_angstrom": 2.012, "share_of_its_oxygens_on_Si": 0.43, "share_of_its_oxygens_on_Hf": 0.86}}, "Si_O_Si_bridges": 45, "oxygens_on_one_Si": 6, "O_O_bonds": 0}, "structure_from_the_learned_potentials": {"cell_angstrom": [10.5, 10.5, 28.0], "elements": "O O O Si O O Si Si O O O O O O Si O O Si Si O O O Si O O Si Si Si Si O O O Si Si O O O O O O O O O Si O Si O O O O O O Si Si Si O Si O Si O Si O O Si O Si Si O O O O O O O Hf Hf O O O Hf O O O Hf O Hf Hf O O O O Hf O Hf O O Hf O Hf O Hf O O Hf O Hf O O O O O O Hf O O O O Hf Hf Hf O O O O O Hf O Hf O O O Hf Hf Hf O O Hf O Hf O O O O O O O O O Be Be Li Be Be O Be O Li O Be", "tags": "010101000100110001111001111100000010100001110011001100111000000011110011212111122111122221111111211112222122122221112211222111121211211221221121111111111111111", "positions_angstrom": [[1.491, 1.993, 9.009], [2.556, 4.097, 10.553], [9.067, 2.102, 5.503], [4.04, 9.12, 12.016], [9.126, 8.83, 7.661], [2.591, 5.437, 12.843], [10.117, 4.784, 8.385], [3.852, 3.66, 6.672], [1.049, 8.034, 7.727], [5.831, 8.455, 9.472], [8.272, 7.332, 5.66], [5.706, 0.946, 8.23], [7.238, 2.093, 10.155], [0.485, 10.116, 9.062], [5.2, 6.271, 7.287], [8.322, 10.027, 5.465], [3.523, 3.583, 8.232], [0.588, 0.979, 9.868], [3.212, 4.158, 12.06], [5.688, 1.704, 16.352], [9.616, 6.16, 12.105], [2.605, 4.09, 5.76], [10.39, 8.672, 8.663], [1.235, 7.674, 12.42], [7.317, 5.131, 11.355], [8.592, 1.943, 11.199], [6.666, 8.994, 10.736], [8.921, 4.896, 11.308], [1.323, 4.971, 6.134], [8.034, 4.657, 5.857], [4.728, 7.453, 6.281], [4.507, 6.543, 8.734], [7.152, 0.854, 8.981], [3.943, 8.838, 6.577], [3.484, 8.412, 10.641], [4.949, 4.838, 6.582], [9.836, 4.833, 9.946], [9.481, 3.463, 7.681], [6.614, 1.457, 5.784], [8.233, 0.871, 7.762], [0.058, 4.29, 5.395], [7.532, 10.116, 9.947], [4.822, 4.359, 12.092], [4.298, 8.049, 9.3], [1.112, 4.947, 7.762], [1.286, 8.006, 6.115], [9.652, 1.615, 10.032], [3.608, 1.779, 10.42], [4.82, 10.1, 6.15], [6.773, 6.34, 7.548], [9.036, 3.364, 11.855], [10.192, 7.966, 10.168], [9.26, 3.594, 6.064], [5.319, 1.043, 6.64], [2.784, 2.877, 9.48], [5.569, 9.586, 11.802], [2.783, 1.336, 11.796], [9.29, 6.03, 7.745], [9.034, 8.709, 6.036], [0.013, 8.662, 5.387], [8.076, 6.075, 6.664], [2.578, 8.879, 5.726], [1.52, 6.485, 5.637], [8.101, 0.973, 6.139], [7.433, 7.882, 11.546], [2.424, 7.005, 13.291], [10.23, 7.656, 11.792], [2.764, 8.732, 17.171], [3.565, 8.89, 8.156], [4.25, 2.17, 6.244], [3.335, 10.496, 12.492], [8.529, 0.797, 12.286], [6.921, 5.312, 21.907], [7.391, 4.085, 18.808], [4.209, 5.549, 22.007], [4.429, 8.578, 18.22], [10.415, 10.282, 18.331], [2.447, 0.701, 18.593], [2.749, 5.112, 16.486], [4.326, 1.646, 22.046], [8.233, 0.197, 22.049], [2.82, 2.686, 12.723], [2.081, 3.716, 18.501], [9.039, 8.732, 18.068], [2.924, 1.187, 16.108], [6.991, 7.239, 21.22], [1.427, 3.505, 20.438], [5.288, 7.262, 22.44], [0.007, 3.429, 22.026], [4.821, 3.423, 18.269], [10.443, 7.335, 18.515], [0.774, 3.724, 16.645], [0.365, 8.793, 16.203], [1.576, 10.494, 16.938], [8.214, 1.496, 19.802], [7.602, 10.265, 18.357], [9.584, 9.019, 21.842], [2.422, 6.598, 18.85], [3.738, 5.084, 18.307], [0.044, 5.587, 16.693], [6.281, 5.376, 13.202], [8.05, 7.997, 22.613], [8.336, 6.122, 20.076], [9.199, 5.048, 21.6], [5.716, 1.895, 20.613], [9.336, 1.512, 18.149], [2.74, 2.055, 20.965], [4.919, 5.336, 20.192], [0.324, 1.792, 19.893], [2.355, 4.961, 21.444], [3.004, 10.438, 22.206], [8.508, 8.952, 20.132], [6.411, 3.817, 20.458], [2.32, 6.907, 14.909], [3.333, 9.173, 19.9], [9.398, 8.69, 12.831], [10.282, 6.708, 22.086], [4.199, 8.875, 21.676], [6.518, 6.853, 16.093], [6.727, 0.032, 16.63], [4.656, 3.596, 22.521], [5.517, 10.456, 22.166], [8.044, 3.236, 21.505], [0.384, 1.647, 16.586], [4.971, 6.601, 17.635], [8.868, 5.403, 18.19], [9.845, 0.278, 14.54], [9.41, 1.74, 21.383], [7.348, 4.116, 14.039], [0.231, 0.291, 21.994], [5.014, 5.828, 14.932], [4.126, 1.65, 17.59], [6.853, 0.056, 20.541], [1.351, 7.116, 17.022], [8.328, 1.458, 16.416], [2.902, 7.289, 21.902], [1.713, 0.159, 20.473], [5.7, 8.725, 16.422], [1.319, 6.766, 20.695], [5.824, 8.71, 20.273], [9.826, 3.506, 17.998], [0.081, 5.076, 20.029], [0.861, 8.735, 20.809], [5.116, 10.494, 18.199], [7.224, 7.074, 14.084], [1.278, 0.888, 11.345], [9.779, 3.357, 15.204], [3.775, 7.916, 13.071], [9.686, 9.51, 15.421], [9.612, 1.702, 15.402], [6.558, 3.432, 17.137], [8.393, 4.153, 15.18], [9.339, 10.374, 13.148], [7.766, 5.044, 16.361], [3.506, 5.885, 15.358], [8.345, 9.209, 16.094], [6.133, 3.715, 10.732], [7.786, 7.147, 17.707], [7.96, 7.883, 12.966]]}, "structure_after_r2SCAN": {"cell_angstrom": [10.5, 10.5, 28.0], "elements": "O O O Si O O Si Si O O O O O O Si O O Si Si O O O Si O O Si Si Si Si O O O Si Si O O O O O O O O O Si O Si O O O O O O Si Si Si O Si O Si O Si O O Si O Si Si O O O O O O O Hf Hf O O O Hf O O O Hf O Hf Hf O O O O Hf O Hf O O Hf O Hf O Hf O O Hf O Hf O O O O O O Hf O O O O Hf Hf Hf O O O O O Hf O Hf O O O Hf Hf Hf O O Hf O Hf O O O O O O O O O Be Be Li Be Be O Be O Li O Be", "tags": "010101000100110001111001111100000010100001110011001100111000000011110011212111122111122221111111211112222122122221112211222111121211211221221121111111111111111", "positions_angstrom": [[1.491, 1.993, 9.009], [2.473, 4.079, 10.499], [9.067, 2.102, 5.503], [4.079, 9.113, 12.014], [9.126, 8.83, 7.661], [2.695, 5.436, 12.7], [10.117, 4.784, 8.385], [3.852, 3.66, 6.672], [1.049, 8.034, 7.727], [5.823, 8.505, 9.397], [8.272, 7.332, 5.66], [5.706, 0.946, 8.23], [7.25, 2.086, 10.137], [0.502, 10.098, 9.079], [5.2, 6.271, 7.287], [8.322, 10.027, 5.465], [3.523, 3.583, 8.232], [0.599, 0.971, 9.868], [3.231, 4.122, 11.945], [5.677, 1.424, 16.02], [9.608, 6.098, 12.079], [2.605, 4.09, 5.76], [10.39, 8.672, 8.663], [1.249, 7.609, 12.37], [7.359, 5.026, 11.201], [8.601, 1.908, 11.187], [6.686, 8.958, 10.676], [8.957, 4.822, 11.264], [1.323, 4.971, 6.134], [8.034, 4.657, 5.857], [4.728, 7.453, 6.281], [4.507, 6.543, 8.734], [7.152, 0.854, 8.981], [3.943, 8.838, 6.577], [3.517, 8.39, 10.649], [4.949, 4.838, 6.582], [9.915, 4.802, 9.944], [9.481, 3.463, 7.681], [6.614, 1.457, 5.784], [8.233, 0.871, 7.762], [0.058, 4.29, 5.395], [7.543, 10.104, 9.919], [4.834, 4.246, 11.83], [4.302, 8.051, 9.289], [1.112, 4.947, 7.762], [1.286, 8.006, 6.115], [9.652, 1.578, 10.012], [3.612, 1.78, 10.39], [4.82, 10.1, 6.15], [6.773, 6.34, 7.548], [9.12, 3.308, 11.827], [10.209, 7.905, 10.125], [9.26, 3.594, 6.064], [5.319, 1.043, 6.64], [2.773, 2.868, 9.46], [5.625, 9.52, 11.798], [2.801, 1.333, 11.776], [9.29, 6.03, 7.745], [9.034, 8.709, 6.036], [0.013, 8.662, 5.387], [8.076, 6.075, 6.664], [2.578, 8.879, 5.726], [1.52, 6.485, 5.637], [8.101, 0.973, 6.139], [7.445, 7.78, 11.38], [2.464, 6.962, 13.222], [10.253, 7.573, 11.736], [2.743, 8.467, 16.934], [3.565, 8.89, 8.156], [4.25, 2.17, 6.244], [3.393, 10.506, 12.45], [8.504, 0.732, 12.237], [6.92, 5.003, 21.598], [7.411, 3.764, 18.509], [4.208, 5.24, 21.698], [4.434, 8.314, 17.929], [10.414, 10.0, 18.024], [2.444, 0.424, 18.27], [2.79, 4.703, 16.159], [4.325, 1.338, 21.738], [8.232, -0.111, 21.74], [2.83, 2.694, 12.682], [2.105, 3.407, 18.202], [9.036, 8.464, 17.766], [2.929, 0.866, 15.77], [6.99, 6.931, 20.912], [1.426, 3.196, 20.129], [5.286, 6.953, 22.131], [0.006, 3.121, 21.717], [4.849, 3.12, 17.978], [10.424, 7.058, 18.263], [0.814, 3.463, 16.364], [0.333, 8.492, 15.928], [1.571, 10.22, 16.624], [8.212, 1.178, 19.501], [7.587, 9.956, 18.044], [9.582, 8.711, 21.533], [2.421, 6.274, 18.551], [3.75, 4.765, 18.014], [0.072, 5.316, 16.416], [6.282, 5.108, 13.054], [8.049, 7.689, 22.305], [8.335, 5.814, 19.767], [9.198, 4.74, 21.292], [5.715, 1.587, 20.305], [9.354, 1.256, 17.866], [2.739, 1.747, 20.656], [4.918, 5.028, 19.883], [0.32, 1.494, 19.585], [2.354, 4.653, 21.135], [3.003, 10.13, 21.897], [8.507, 8.644, 19.823], [6.41, 3.509, 20.15], [2.355, 6.706, 14.807], [3.329, 8.893, 19.598], [9.366, 8.577, 12.73], [10.281, 6.4, 21.778], [4.198, 8.567, 21.367], [6.524, 6.598, 15.873], [6.732, -0.233, 16.319], [4.655, 3.288, 22.212], [5.516, 10.148, 21.858], [8.043, 2.928, 21.196], [0.413, 1.411, 16.343], [4.949, 6.316, 17.326], [8.883, 5.099, 17.906], [9.943, 0.059, 14.354], [9.409, 1.432, 21.075], [7.314, 3.767, 13.8], [0.23, -0.017, 21.685], [5.004, 5.557, 14.667], [4.118, 1.366, 17.26], [6.852, -0.252, 20.232], [1.331, 6.863, 16.798], [8.338, 1.204, 16.14], [2.901, 6.981, 21.593], [1.712, -0.149, 20.164], [5.703, 8.451, 16.14], [1.318, 6.458, 20.386], [5.823, 8.402, 19.964], [9.852, 3.238, 17.716], [0.08, 4.77, 19.716], [0.86, 8.427, 20.501], [5.108, 10.23, 17.885], [7.23, 6.796, 13.857], [1.294, 0.882, 11.338], [9.791, 3.094, 14.926], [3.763, 7.948, 13.089], [9.695, 9.232, 15.132], [9.656, 1.468, 15.174], [6.572, 3.119, 16.819], [8.399, 3.85, 14.917], [9.327, 10.24, 13.011], [7.78, 4.762, 16.075], [3.516, 5.592, 15.128], [8.328, 8.943, 15.757], [6.15, 3.698, 10.5], [7.796, 6.872, 17.43], [7.963, 7.655, 12.798]]}, "run_times": ["melt and quench of 2 cells with the learned potential PET-MAD, 64 runs (159 atoms): 2,230 to 5,603 s each on 4 vCPUs (AMD EPYC, Intel Xeon).", "r²SCAN relaxation, 128 runs (159 atoms): 107 to 1,411 s each on 16 vCPUs (AMD EPYC, Intel Xeon).", "HSE06 single point, 4 runs (159 atoms): 487 to 757 s each on 16 vCPUs (AMD EPYC, Intel Xeon)."]}